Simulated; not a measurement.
{"formula": "Ba2AlNbO6", "space_group": "Fm-3m", "property": "point defect", "of": {"defect": "N on O's site"}, "method": {"name": "HSE06 supercell at one k-point, with the atoms held where r²SCAN left them after a search in PBEsol, and corrected for its size", "program": "VASP 6.6.1, with our DFT code for the band gap and the permittivities, and pydefect 0.10.1 for the correction"}, "notes": ["Charges from +1 to −1 were calculated, in a supercell of 60 atoms whose images lie 9.8 Å apart. There, at one mean-value k-point, away from Γ, VASP relaxed ten defect structures with PBEsol, and then, with r²SCAN, the best at each charge that the defect held. A relaxation stops, often at its first step in the second functional, once it is predicted to gain under 4 meV more in the first or 8 meV in the second, and that gain is counted. One that runs out of steps may have up to 50 meV left. The size correction (after Kumagai and Oba) uses a static permittivity of 28.", "Each charge's spin was chosen at a k-point that splits degenerate levels, and in PBEsol unless another came close there, so a higher one may be the true one. Only the nearest neighbours are listed, so longer bonds may be left out.", "The remaining notes are on the crystal's structure and ground state.", "In a wide-gap oxide of Ti, V, Nb, Ta, Mo or W, the gap in r²SCAN is typically 0 to 15% below the measured edge of absorption, by our tests."], "caution": "Some of these results are doubtful; see the notes after them.", "structure": {"cell": {"a": 7.976}, "sites": [["Ba", "8c", 0.25, 0.25, 0.25], ["Al", "4a", 0, 0, 0], ["Nb", "4b", 0.5, 0.5, 0.5], ["O", "24e", 0.2476, 0, 0]], "relaxed_in": "r²SCAN", "starting_structure": "a calculated one from the Alexandria database"}, "values": {"host_band_gap_eV": 4.49, "stable_charges": [1, 0, -1], "transition_levels": [{"charges": "+1/0", "above_valence_band_eV": 1.39, "below_conduction_band_eV": 3.1}, {"charges": "0/-1", "above_valence_band_eV": 1.56, "below_conduction_band_eV": 2.93}]}, "ground_state": {"method": "r²SCAN", "program": "our DFT code", "energy_above_hull_meV_per_atom": 10, "magnetic_order": "none"}, "notes_on_the_results": {"notes": ["VASP then ran HSE06 on three of the defect's structures and on the perfect cell, with the atoms held. Those are the states that were stable in r²SCAN or might become so, and the hybrid hasn't tested any other charge. The valence-band top is the perfect cell's highest level, moved by r²SCAN's step from its k-point to the true top, and the gap of 4.5 eV is HSE06's by our DFT code.", "As the Fermi level rises through the gap, the defect's charge goes from +1 to 0, then −1. (+1/0) lies 1.39 eV above the valence-band top and 3.10 eV below the conduction-band bottom. (0/−1) lies 1.56 eV above the valence-band top and 2.93 eV below the conduction-band bottom.", "Counting from the valence-band top, the study from r²SCAN's energies, in the same gap, has (+1/0) at 1.46 eV; (0/−1) at 1.70 eV.", "At a charge of −1, it has 1 Nb at 1.88 Å, 1 Al at 1.98 Å and 4 Ba at 2.82 Å, where O had 1 Al at 1.97 Å, 1 Nb at 2.01 Å and 4 Ba at 2.82 Å. At a charge of 0, with one unpaired electron and 67% of the atoms' spin on one N, it has 1 Al at 1.99 Å, 1 Nb at 2.06 Å and 4 Ba at 2.83 Å, where O had 1 Al at 1.97 Å, 1 Nb at 2.01 Å and 4 Ba at 2.82 Å. At a charge of +1, with two unpaired electrons and 70% of the atoms' spin on one N, it has 1 Al at 1.99 Å, 1 Nb at 2.24 Å and 4 Ba at 2.87 Å, where O had 1 Al at 1.97 Å, 1 Nb at 2.01 Å and 4 Ba at 2.82 Å.", "At a charge of −1, HSE06 leaves a force of 0.9 eV/Å, net of any in the perfect cell, on an atom, so that state might gain up to some tenths of an eV by relaxing.", "The charge 0 is stable by only 0.09 eV, which is within this method's error, so it may not be stable at all. In such a compound of Nb, HSE06's gap may be too wide as well as too narrow, and the levels' depths err with it."], "on_the_method": {"known_error": "Only two deep acceptors' levels were checked, which were 0.06 and 0.13 eV deeper than measured."}}, "run_times": {"this_property": ["Our DFT code, r²SCAN single point (10 atoms, 4×4×4 k-mesh): 4 s on 4 vCPUs (AMD EPYC).", "Our DFT code, HSE06 single point (10 atoms, 4×4×4 k-mesh): 10 s on 16 vCPUs (AMD EPYC).", "Our DFT code, r²SCAN single point with band energies (10 atoms, 5×5×5 k-mesh, bands at 4 k-points): 6 s on 4 vCPUs (AMD EPYC).", "Our DFT code, r²SCAN DFPT Γ-point phonons, permittivity and Born charges with their ground state (10 atoms, 4×4×4 k-mesh, further k-points of its own for the field's response): 22 s on 4 vCPUs (AMD EPYC).", "pydefect, finite-size charge corrections, 11 runs: 2 to 3 s each on 4 vCPUs, summing to 25 s.", "Its runs, timed or not, include those on the perfect crystal, and the semilocal search for the defect's structures."]}}